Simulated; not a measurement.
{"formula": "Sr5In2P6", "space_group": "Pbam", "property": "large polarons", "method": {"name": "r²SCAN+rVV10, by Fröhlich's model and Feynman's solution of it, from the band masses, the Born charges and the vibrations at Γ, with the response to a field in r²SCAN", "program": "dft", "known_error": "In our tests on six simple semiconductors and halides, the electrons' coupling lay within 20% of the value that follows from measurements in five (listed by Devreese, arXiv:cond-mat/0004497) and was half of it in CuCl (whose measured phonon we took from memory), and holes, edges of d or f bands and compounds of Pb, Bi or Po weren't tested."}, "notes": ["Spin–orbit coupling is left out. Where an edge is made of the levels of In, other than s levels, it can change that carrier's mass severalfold, and the other values change with the mass.", "Masses are in electron masses, at the polar phonons' energy from each band edge, and α is the Fröhlich coupling. The model leaves out short-range forces, which can trap a carrier whatever its α.", "Here k is in the reciprocal vectors of the cell that is given."], "caution": "Some of these results are doubtful; see the notes after them.", "values": {"electron_frohlich_coupling": 0.758, "electron_polaron_binding_meV": 24, "electron_polaron_mass_m_e": 0.43, "hole_frohlich_coupling": 1.15, "hole_polaron_binding_meV": 36, "hole_polaron_mass_m_e": 0.91, "mean_longitudinal_polar_phonon_meV": 31}, "structure": {"cell": {"a": 11.792, "b": 13.554, "c": 4.27}, "sites": [["Sr", "2a", 0, 0, 0], ["Sr", "4g", 0.0846, 0.2558, 0], ["Sr", "4g", 0.1776, 0.5131, 0], ["In", "4h", 0.1727, 0.7152, 0.5], ["P", "4g", 0.1617, 0.8202, 0], ["P", "4h", 0.0157, 0.4174, 0.5], ["P", "4h", 0.1546, 0.1015, 0.5]], "relaxed_in": "r²SCAN+rVV10", "starting_structure": "a guess, made by putting other elements into another crystal's structure, and relaxing or resizing it with learned potentials"}, "ground_state": {"method": "r²SCAN+rVV10", "program": "dft", "energy_above_hull_meV_per_atom": 0, "magnetic_order": "none"}, "notes_on_the_results": {"notes": ["ε∞ is 8.62 and ε₀ is 16.0, and 1/ε∞ − 1/ε₀, as a mean over directions, is 0.0536. The longitudinal polar modes that screen most lie between 23 and 39 meV.", "Electrons, at a point near k = (0, 0.41, 0): the conductivity mass is 0.37, and α uses ⟨√m⟩² = 0.44. Summed over the polar modes, α is 0.76, and with a mean phonon of 31 meV the length √(ħ/2mω) is 16.8 Å. The polaron is bound by 23.7 meV, and its mass is 0.43. With the band's anisotropy, the coupling is taken to add to the polaron's mass as α = 0.85 would in a round band. By direction and band, the masses run from about 0.23 to 0.93 or more, so one mass stands for them only roughly.", "Holes, at a point near k = (0, 0.44, 0): the conductivity mass is 0.65, and α uses ⟨√m⟩² = 0.99, over 2 bands. Summed over the polar modes, α is 1.15, and with a mean phonon of 31 meV the length √(ħ/2mω) is 11.1 Å. The polaron is bound by 36.2 meV, and its mass is 0.91. With the band's anisotropy, the coupling is taken to add to the polaron's mass as α = 1.77 would in a round band. By direction and band, the masses run from about 0.24 to 11 or more, so one mass stands for them only roughly.", "With so narrow a calculated gap, ε∞ and a light band's mass can be far off, and the polarons' values with them.", "The remaining notes are on the crystal's structure and ground state.", "At its size, the gap in r²SCAN+rVV10 is typically 20 to 40% too narrow, by our tests, and can be under half the real one."]}, "run_times": {"this_property": ["r²SCAN+rVV10 finite-difference Γ-point phonons with their ground state (26 atoms, 72 k-points): 14 min on 16 vCPUs (Intel Xeon).", "r²SCAN DFPT permittivity and Born charges with their ground state (26 atoms, 72 k-points, further k-points of its own for the field's response): 4.4 min on 16 vCPUs (Intel Xeon).", "r²SCAN+rVV10 single point with band energies, 4 runs (26 atoms, 40 k-points): from 10 s (bands at 1 k-point) to 50 s (bands at 99 k-points) on 16 vCPUs, summing to 1.7 min.", "Together these used 5.4 vCPU-hours."]}}